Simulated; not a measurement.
{"formula": "MnP2O6", "space_group": "C2/c", "property": "lattice thermal conductivity", "of": {"temperature_K": 300}, "method": {"name": "the phonons' Boltzmann equation with three-phonon, four-phonon and isotope scattering but none by spins, and wave-like tunnelling between branches, on forces from r²SCAN+U", "program": "The DFT code, and phono3py 4.13, with our own scripts for the force constants, the four-phonon rates and the isotopes' scattering", "known_error": "In our test of r²SCAN near 300 K on 44 crystals that are bonded in three dimensions, it lay typically 13% above single crystals' measured values and 50% above polycrystals', and one in ten was off by a factor of 2. None of those was a metal or a magnet, or held hydrogen. Our first tests had four-phonon rates from the quartic constants alone. With this record's method, on r²SCAN's or r²SCAN+rVV10's forces from the DFT code, 68 crystals' conductivities near 300 K lay a median of 12% above their measured values, and missed them by a factor of 1.3 on average. Most of those have no molecular ion."}, "notes": ["The conductivity is a mean over directions, for the perfect lattice as it is at 0 K, whether or not that survives to this temperature.", "The force constants were fitted to the forces in 70 randomly displaced supercells, with Born charges found by perturbation theory with PBEsol+U, on the crystal as relaxed in that, with a U of 3.9 eV on Mn.", "The strongest bonds set the cubic forces' share, which says little of a loosely held atom.", "The carriers' medians are weighted by the heat that each mode carries, and that of the free path needn't be the product of the other two. These medians follow whichever modes still carry the heat, so more scattering can raise them.", "Branches are counted from the lowest at each wavevector.", "The phonons' mesh has 150 wavevectors, and a listed mode's share of the heat is that of all its equivalent wavevectors together. The modes nearest Γ also stand for the longer waves that the mesh misses, so their shares, and those of the lowest frequencies, depend on the mesh. The four-phonon rates are sampled at random, so the lifetime and share of a mode that is scattered mostly that way can be far off.", "Tunnelling between branches is in the conductivity, and is left out of the shares of the heat and of the medians.", "The grains' walls are taken to scatter every phonon. The values by axis within one grain have the bulk crystal's tunnelling.", "An element's sites are numbered in the order in which the structure lists them.", "The heat capacity and the diffusivity too are the vibrations' alone.", "Wavevectors q are in the reciprocal axes of the conventional cell.", "The remaining notes are on the crystal's structure and ground state.", "In our tests on oxides of divalent Mn or Ni, the gap in r²SCAN with a U was mostly too narrow, by up to 1.8 eV.", "r²SCAN+U can choose the wrong magnetic order, or give one to a crystal that really has none."], "caution": "The crystal's structure or ground state is in some doubt; see the notes after the results.", "values": {"conductivity_W_per_m_K": 1.2, "conductivity_by_axis_W_per_m_K": {"a": 1.0, "b": 1.3, "c": 1.2}, "principal_conductivities_W_per_m_K": [1.0, 1.2, 1.3], "isotopically_pure_conductivity_W_per_m_K": 1.2, "conductivity_in_100_nm_grains_W_per_m_K": 1.1, "conductivity_by_axis_within_one_100_nm_grain_W_per_m_K": {"a": 0.98, "b": 1.2, "c": 1.1}, "frequency_below_which_heat_is_carried_in_100_nm_grains_cm-1": {"50%": 82, "90%": 262}, "percent_of_heat_by_the_lowest_three_branches_in_100_nm_grains": 40, "lattice_thermal_diffusivity_mm2_per_s": 0.56, "isochoric_heat_capacity_MJ_per_m3_K": 2.09, "heat_carriers": {"median_free_path_nm": 2.8, "median_speed_km_per_s": 1.8, "median_lifetime_ps": 1.8, "percent_of_heat_capacity_that_carries_half_the_heat": 2.9}, "frequency_below_which_heat_is_carried_cm-1": {"50%": 76, "90%": 248}, "percent_of_heat_by_frequency_cm-1": {"0 to 100": 62, "100 to 200": 23, "200 to 300": 5, "300 to 400": 2, "400 to 500": 1, "500 to 600": 2, "over 600": 4}, "percent_of_heat_by_branch": {"1": 17, "2": 19, "3": 8, "4": 4, "5": 2, "6": 3, "7 to 108": 47}, "modes_that_carry_the_most_heat": [{"branch": 1, "at": "q = (0, 0, 1/5)", "equivalent_wavevectors": 2, "frequency_cm-1": 23, "speed_km_per_s": 3.1, "lifetime_ps": 15, "percent_of_heat": 3.9}, {"branch": 2, "at": "q = (0, 1/5, 1/5)", "equivalent_wavevectors": 4, "frequency_cm-1": 33, "speed_km_per_s": 3.0, "lifetime_ps": 6.8, "percent_of_heat": 3.1}, {"branch": 2, "at": "q = (0, 0, 1/5)", "equivalent_wavevectors": 2, "frequency_cm-1": 30, "speed_km_per_s": 3.8, "lifetime_ps": 7.2, "percent_of_heat": 2.7}, {"branch": 2, "at": "q = (1/3, 1/5, 0)", "equivalent_wavevectors": 4, "frequency_cm-1": 41, "speed_km_per_s": 3.3, "lifetime_ps": 3.9, "percent_of_heat": 2.2}, {"branch": 1, "at": "q = (1/3, 1/5, −1/5)", "equivalent_wavevectors": 4, "frequency_cm-1": 34, "speed_km_per_s": 2.7, "lifetime_ps": 5.1, "percent_of_heat": 1.9}, {"branch": 1, "at": "q = (0, 1/5, 1/5)", "equivalent_wavevectors": 4, "frequency_cm-1": 28, "speed_km_per_s": 2.5, "lifetime_ps": 6.1, "percent_of_heat": 1.9}, {"branch": 2, "at": "q = (0, 1/5, 0)", "equivalent_wavevectors": 2, "frequency_cm-1": 32, "speed_km_per_s": 3.8, "lifetime_ps": 4.6, "percent_of_heat": 1.9}, {"branch": 3, "at": "q = (0, 1/5, 0)", "equivalent_wavevectors": 2, "frequency_cm-1": 47, "speed_km_per_s": 5.4, "lifetime_ps": 2.2, "percent_of_heat": 1.9}], "heat_capacity_weighted_anharmonic_linewidth_percent_of_frequency": 3.3, "cubic_forces_at_classical_thermal_displacements_percent_of_harmonic": 13, "four_phonon_percent_of_heat_carrying_phonons_scattering": 29, "tunnelling_percent_of_conductivity": 38}, "structure": {"cell": {"a": 12.113, "b": 8.47, "c": 10.245, "beta": 119.44}, "sites": [["Mn", "4c", 0.25, 0.25, 0], ["Mn", "4e", 0, 0.5442, 0.25], ["P", "8f", 0.0091, 0.2335, 0.4782], ["P", "8f", 0.1938, 0.0069, 0.6943], ["O", "8f", 0.0343, 0.372, 0.4104], ["O", "8f", 0.0455, 0.257, 0.9189], ["O", "8f", 0.0792, 0.1128, 0.1525], ["O", "8f", 0.1378, 0.1354, 0.563], ["O", "8f", 0.2045, 0.423, 0.8229], ["O", "8f", 0.2282, 0.0775, 0.8406]], "relaxed_in": "r²SCAN+U (U = 1.7 eV on Mn)", "starting_structure": "a measured one from the Crystallography Open Database"}, "ground_state": {"method": "r²SCAN+U", "program": "dft", "energy_above_hull_meV_per_atom": 0, "magnetic_order": "ferrimagnetic", "kind_of_order_is_decided_in_this_method": false}, "notes_on_the_results": {"notes": ["The isotopes' scattering is by Tamura's formula, with each atom's density of modes from our own sum over 9,259 wavevectors, in place of phono3py's widths.", "The four-phonon rates are our own sum of the golden rule. Beside the quartic constants, their amplitude has the cubic ones in second order, which cancel much of the quartic term where stiff bonds swing.", "Resonances, which the three-phonon rates already count, are subtracted from the four-phonon ones, and a rate that then falls below zero is set to zero.", "The direction of the lowest principal value lies along a.", "The forces are those of the ferrimagnetic state that was calculated, at 0 K. Its spins then have less symmetry than the crystal, so the fit averages the force constants over their domains, and misses the harmonic forces by 0.8%. Heat that the spins carry is left out, and so is their scattering of phonons. That scattering would lower the lattice's part, above all where the spins are disordered. In our test at 300 K, MnF₂, MnO and MnTe, and NiO and Fe₂O₃ with a U, came out at 0.7 to 1.4 times their measured conductivities, but Cr₂O₃ at 3.4 times.", "The conductivity along a may not be converged, since the mesh of phonons has no more wavevectors along a than the coarser one that checks it.", "The conductivity would be 35% higher without four-phonon scattering, and unchanged in the relaxation-time approximation.", "Our own correction for the longest sound waves, which phono3py's mesh samples poorly, gives 8% of the conductivity.", "Tunnelling isn't calculated again for the mean values without four-phonon scattering, with one isotope of each element and in grains, but is held at 0.45 W/(m K).", "By the fitted force constants, the lowest optical mode at Γ is 54 cm⁻¹, with 94% of its kinetic energy on O (36% on O4 and 36% on O3); and the lowest mode of the waves that double the cell, at the zone-boundary point q = (1, 0, 0), is 31 cm⁻¹, with 79% of its kinetic energy on O (31% on O3 and 26% on O4) and 18% on Mn. Under 40 cm⁻¹ the fit can be off by tens of cm⁻¹, and can hide a weak instability.", "A separate calculation of its harmonic spectrum, by frozen waves, found no imaginary mode at its own wavevectors.", "The remaining notes are on the crystal's structure and ground state.", "The magnetic order is undecided, since the lowest states are too close to rank with confidence.", "The gap depends on the order: in r²SCAN+U and on the same k-points, another state, with opposed spins and no net moment, has a gap that is 0.14 eV wider."]}, "run_times": {"this_property": ["Drawing of randomly displaced supercells: 7 s on 4 vCPUs (AMD EPYC).", "r²SCAN+U single point, 74 runs (spin-polarised): from 15 s (108 atoms, 2 k-points) to 96 s (180 atoms, 6 k-points) on 16 vCPUs (AMD EPYC), summing to 56 min.", "PBEsol+U single point, 2 runs (36 atoms, spin-polarised): 10 s (18 k-points) and 38 s (100 k-points) on 16 vCPUs (AMD EPYC).", "PBEsol+U relaxation (36 atoms, 18 k-points, spin-polarised, 7 steps): 19 s on 16 vCPUs (AMD EPYC).", "PBEsol+U single point with band energies, 2 runs (36 atoms, 100 k-points, spin-polarised): 40 s (bands at 29 k-points) and 67 s (bands at 107 k-points) on 16 vCPUs (AMD EPYC).", "PBEsol+U DFPT permittivity and Born charges with their ground state (36 atoms, 18 k-points, spin-polarised): 54 s on one H100 GPU.", "phono3py and our own script, phonon Boltzmann transport with three-phonon scattering and randomly sampled four-phonon processes, after a fit of force constants to given forces (36 atoms, 150 three-phonon q-points): 18 min on 16 vCPUs (AMD EPYC).", "Together these used 21 vCPU-hours and 54 s of an H100."]}}